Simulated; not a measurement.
{"formula": "MgVB14", "space_group": "Imma", "property": "altermagnetism and spin splitting", "method": {"name": "r²SCAN", "program": "dft", "known_error": "Its classing of a given order agreed with a second analysis for all 137 antiferromagnets in our tests, so it is as sure as the calculated order and structure."}, "notes": ["The remaining notes are on the crystal's structure and ground state.", "r²SCAN can give a metal moments that are too large, or that the real one lacks, and can choose the wrong order."], "structure": {"cell": {"a": 5.901, "b": 10.388, "c": 8.081}, "sites": [["Mg", "4e", 0, 0.25, 0.6452], ["V", "4c", 0.25, 0.25, 0.25], ["B", "8h", 0, 0.0845, 0.1751], ["B", "8h", 0, 0.1402, 0.3853], ["B", "8h", 0, 0.1677, 0.9724], ["B", "16j", 0.157, 0.0654, 0.8354], ["B", "16j", 0.2459, 0.0805, 0.0457]], "relaxed_in": "r²SCAN", "starting_structure": "a calculated one from the Alexandria database"}, "values": {"is_altermagnet": false, "largest_spin_moment_within_a_sphere_μB": 1.37, "best_other_order_less_best_altermagnet_meV_per_magnetic_atom": -23}, "ground_state": {"method": "r²SCAN", "program": "dft", "energy_above_hull_meV_per_atom": 88, "magnetic_order": "antiferromagnetic"}, "notes_on_the_results": {"notes": ["In the calculated order, spins are opposed in all of the V–V pairs at 2.95 Å. The real crystal's pattern can be another.", "It isn't an altermagnet, since a translation takes one spin's atoms to the other's, which makes the two spins' bands the same at every k-point. Of the orders that were searched, the best altermagnet lies 23 meV per V higher. That compares the best order of each sort on the structure and k-points of the search's rougher runs, and so leaves out what each gains by relaxing."]}}